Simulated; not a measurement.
{"fragment": "CH3C(CH2)N", "formula": "C3H5N", "face": "NiSi₂(111)", "about": "Part of a network of reactions for the thermal atomic layer deposition of NiSi2 on itself. The slab was cut from the crystal at rev-vdW-DF2's lattice (a = 5.437 Å), and is 10.9 Å thick, with its lowest 50% of atoms held and Si outermost. In rev-vdW-DF2 it had the lowest surface energy of 18 endings of 9 low-index faces that aren't polar, each in its smallest cell, at chemical potentials midway between those of the film's equilibria with its two neighbouring solids. In rev-vdW-DF2's tests of this slab with Cl, CO and an adatom, a finer k-mesh than the energies' moved an energy of adsorption by up to 0.02 eV (2.5%), a wider cell (where the site was the same) by 0.009 eV (1.1%), and more held layers by 0.01 eV (1.2%), where the percentages are of those energies' mean size.", "method": "Plane-wave PAW DFT. rev-vdW-DF2 made the structures and vibrations, from starts that learned potentials proposed, and r²SCAN+rVV10, optB88-vdW and RPBE are single points on those structures. optB88-vdW is close kin to rev-vdW-DF2, so their agreement shows little, and RPBE has no dispersion, so it binds large fragments too weakly. A star marks what is adsorbed. Each fragment is alone in its cell on a clean face, where a film that grows is crowded and rough. Energies are electronic, with no zero-point energy unless they say so. The slab is Ni36Si72, with its lowest 54 atoms held, in a cell of 1.15 nm² by 27.5 Å, with a dipole correction. Its k-mesh is 2×2 shifted for structures and 3×3 shifted for energies, which are extrapolated from a Gaussian smearing of 0.2 eV. Each energy had a search for lower electronic states. rev-vdW-DF2's also tested for a magnet, and the other methods have spin only where it found one. Free molecules and solids were relaxed in rev-vdW-DF2 too, in cells and meshes of their own, and each method has one cutoff for them and the slab. Atoms count as bonded within 1.22 times the sum of their covalent radii plus 0.1 Å, and hollows of different stacking aren't told apart. Wavenumbers are with the slab held still, so by the reduced mass the stretch of a bond to one of its atoms is too low, by up to about half where that atom is much the lighter.", "search": "The learned potential PET-MAD relaxed 112 starts, which were made by docking it at random sites. It then tried 64 changes to the lowest. Another learned potential relaxed 144 more starts. DFT relaxed 2 of the proposed structures.", "known_errors": ["Against 9 binding energies of H, O and small molecules on Ru, Rh and Ir, derived from measurements, the mean absolute error was 0.33 eV (29% of the mean size) in rev-vdW-DF2, 0.49 (43%) in r²SCAN+rVV10, 0.33 (29%) in optB88-vdW and 0.29 (25%) in RPBE. In rev-vdW-DF2, all of them were too strong. RPBE's error is mostly that of NH₃ and two alkanes, which it binds too weakly or not at all. In rev-vdW-DF2, 7 differences between them of over 0.2 eV (0.61 on average) were 25% off, and 100% had the right sign. So rev-vdW-DF2 missed our pass mark (0.2 eV and 25%, with differences under 50% off and 85% right in sign). Trends between faces are barely tested. No measured case had a halogen, a precursor or a large ligand, or was on Mo or a compound.", "A random 75 early fragments were searched again, about three times as hard and from another seed. In rev-vdW-DF2 that found a state over 0.1 eV lower (3% of a mean formation energy) in 6 of them, by at most 0.8 eV. The larger ones among them had had about 50 to 65 starts on PET-MAD, where later ones have 112."], "first_starts_that_became_something_else_on_PET-MAD": {"cyclo[C(CH3)CH2N]*": 2}, "formation_energy_eV": {"reaction": "3 CH4(g) + NH3(g) → CH3C(CH2)N* + 5 H2(g)", "rev-vdW-DF2": 2.53, "r²SCAN+rVV10": 2.82, "optB88-vdW": 2.43, "RPBE": 3.79, "range": "1.36 eV, 47% of their mean size (0.39 eV without RPBE)", "signs": "agree"}, "in_rev-vdW-DF2": {"bonded": "C to 1 Si; N to 1 Ni and 1 Si", "bonds_to_the_slab_Å": {"C1–Si(s)": [1.95], "N9–Si(s)": [1.76], "N9–Ni(s)": [2.02]}, "own_bonds_Å": {"C1–H2": 1.11, "C1–H3": 1.1, "C1–C4": 1.49, "C4–C5": 1.5, "C5–H6": 1.1, "C5–H7": 1.1, "C5–H8": 1.1, "C4–N9": 1.29}, "bader_charge_e": -1.29, "bader_charges_e": {"C1": -0.59, "H2": 0.05, "H3": 0.03, "C4": 0.66, "C5": 0.02, "H6": 0.03, "H7": 0.03, "H8": 0.04, "N9": -1.55}, "work_function_eV": {"clean": 4.74, "with_it": 4.0}, "d_band_centre_of_the_bonded_atoms_when_clean_eV": -2.67, "largest_move_of_a_slab_atom_Å": 0.1, "poses_and_their_eV_above_it_on_the_structures_mesh": [["C to 1 Si; N to 1 Ni and 1 Si", 0.0], ["C to 1 Si; N to 1 Si", 0.14]], "structure_Å": "C1 0.00 0.00 1.89; H2 -1.02 -0.40 2.04; H3 0.17 0.83 2.58; C4 1.00 -1.10 2.01; C5 1.98 -1.11 3.14; H6 1.44 -1.19 4.10; H7 2.70 -1.93 3.05; H8 2.52 -0.14 3.16; N9 1.01 -2.00 1.08; Si(s) 0.04 0.50 0.01; Ni(s) 0.09 -1.76 -0.71; Si(s) 2.10 -2.92 0.04"}, "run_times": ["a search for a fragment's poses with the learned potential PET-MAD (117 atoms): 1,015 s on 16 vCPUs (Intel Xeon).", "relaxations with a learned potential, and not DFT (117 atoms): 33 s on one shared H100.", "rev-vdW-DF2 relaxation of a slab, 3 runs (108 to 117 atoms): 33 to 265 s each on 16 vCPUs (AMD EPYC, Intel Xeon).", "rev-vdW-DF2 single point on a slab, with a search for lower electronic states, 3 runs (108 to 117 atoms): 26 to 305 s each on 16 vCPUs (AMD EPYC).", "r²SCAN+rVV10 single point on a slab, with a search for lower electronic states, 2 runs (108 to 117 atoms): 128 to 283 s each on 16 vCPUs (AMD EPYC, Intel Xeon).", "optB88-vdW single point on a slab, with a search for lower electronic states, 2 runs (108 to 117 atoms): 47 to 133 s each on 16 vCPUs (AMD EPYC, Intel Xeon).", "RPBE single point on a slab, with a search for lower electronic states, 2 runs (108 to 117 atoms): 37 to 45 s each on 16 vCPUs (AMD EPYC).", "rev-vdW-DF2 force constants of an adsorbate by finite differences in the DFT code, 2 runs (117 atoms): 421 to 614 s each on 16 vCPUs (AMD EPYC)."]}